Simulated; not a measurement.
{"formula": "Sr3WN4", "space_group": "Pmn2_1", "property": "point defect", "of": {"defect": "V on W's site"}, "method": {"name": "HSE06 supercell at one k-point, with the atoms held where r²SCAN left them after a search in PBEsol, and corrected for its size", "program": "VASP 6.6.1, with our DFT code for the band gap and the permittivities, and pydefect 0.10.1 for the correction", "known_error": "Twelve levels of V to Ni in five semiconductors, none an oxide or halide, lay 0.2 eV too near the valence band on average and up to 0.75; it binds localised holes less deeply than our study in r²SCAN, by up to 2 eV in the widest gaps."}, "notes": ["Charges from +1 to −1 were calculated, in a supercell of 64 atoms whose images lie 11.4 Å apart. There, at one mean-value k-point, away from Γ, VASP relaxed 13 defect structures with PBEsol, and then, with r²SCAN, the best at each charge that the defect held. A relaxation stops, often at its first step in the second functional, once it is predicted to gain under 4 meV more in the first or 8 meV in the second, and that gain is counted. One that runs out of steps may have up to 50 meV left. The size correction (after Kumagai and Oba) uses a static permittivity of 8.9 to 11.7 by axis.", "Where V has a partly filled d or f shell, its levels are less sure, since its structures and spins come from semilocal functionals, and a hybrid too can misplace such a shell.", "Only the nearest neighbours are listed, so longer bonds may be left out.", "The remaining notes are on the crystal's structure and ground state.", "The gap in r²SCAN is typically 20 to 30% too narrow, by our tests."], "caution": "Some of these results are doubtful; see the notes after them.", "values": {"host_band_gap_eV": 3.13, "stable_charges": [1, 0, -1], "transition_levels": [{"charges": "+1/0", "above_valence_band_eV": 0.22, "below_conduction_band_eV": 2.91}, {"charges": "0/-1", "above_valence_band_eV": 1.12, "below_conduction_band_eV": 2.01}]}, "structure": {"cell": {"a": 7.922, "b": 6.885, "c": 5.69}, "sites": [["Sr", "2a", 0, 0.1437, 0], ["Sr", "4b", 0.2433, 0.3255, 0.4989], ["W", "2a", 0, 0.821, 0.4662], ["N", "2a", 0, 0.0878, 0.5459], ["N", "2a", 0, 0.8161, 0.142], ["N", "4b", 0.2023, 0.692, 0.5525]], "relaxed_in": "r²SCAN", "starting_structure": "a calculated one from the Open Quantum Materials Database"}, "ground_state": {"method": "r²SCAN", "program": "our DFT code", "energy_above_hull_meV_per_atom": 49, "magnetic_order": "none"}, "notes_on_the_results": {"notes": ["VASP then ran HSE06 on four of the defect's structures and on the perfect cell, with the atoms held. Those are the states that were stable in r²SCAN or might become so, with any other spin that lay lowest in PBEsol but that neither of the two could hold, and the hybrid hasn't tested any other charge. The valence-band top is the perfect cell's highest level, moved by r²SCAN's step from its k-point to the true top, and the gap of 3.1 eV is HSE06's by our DFT code. These values leave out spin–orbit coupling, which hardly changes the ground state's gap.", "As the Fermi level rises through the gap, the defect's charge goes from +1 to 0, then −1. (+1/0) lies 0.22 eV above the valence-band top and 2.91 eV below the conduction-band bottom. (0/−1) lies 1.12 eV above the valence-band top and 2.01 eV below the conduction-band bottom.", "Counting from the valence-band top, the study from r²SCAN's energies, in the same gap, has (+1/0) unsettled at 0.27 eV; (0/−1) at 1.21 eV. That study's energy at a charge of 0 isn't plain r²SCAN's, whose self-interaction tends to spread a carrier. The trapped hole's energy is taken from its orbital, as calculated in the same structure without that carrier.", "At a charge of −1, it has 4 N at 1.78 to 1.87 Å, where W had 4 N at 1.85 to 1.90 Å. At a charge of 0, with one unpaired electron and 93% of the atoms' spin on three N and one V, it has 4 N at 1.77 to 1.85 Å, where W had 4 N at 1.85 to 1.90 Å. At a charge of +1, with two unpaired electrons and 93% of the atoms' spin on four N and one V, it has 4 N at 1.77 to 1.84 Å, where W had 4 N at 1.85 to 1.90 Å.", "With self-interaction taken out, the study in r²SCAN traps a hole 1.21 eV from the valence-band top, at a charge of 0. Methods can differ by half an eV or more on such a carrier, even on one structure.", "HSE06 often makes so wide a gap too narrow, by a few tenths of an eV or, in the widest, by over 2 eV, so levels may lie further from one edge or both than is given, and one just inside the true gap may be missed.", "The remaining notes are on the crystal's structure and ground state.", "The crystal lies 49 meV per atom above another structure of this formula, one built by analogy with a form of Sr₃MoN₄, in space group C2/c."]}, "run_times": {"this_property": ["Our DFT code, r²SCAN single point (16 atoms, 36 k-points): 10 s on 4 vCPUs (AMD EPYC).", "Our DFT code, HSE06 single point with band energies (16 atoms, 36 k-points, bands at 1 k-point): 65 s on 16 vCPUs (AMD EPYC).", "Our DFT code, r²SCAN single point with band energies (16 atoms, 90 k-points, bands at 4 k-points): 20 s on 4 vCPUs (AMD EPYC).", "Our DFT code, r²SCAN DFPT Γ-point phonons, permittivity and Born charges with their ground state (16 atoms, 48 k-points, further k-points of its own for the field's response): 57 s on 16 vCPUs (AMD EPYC).", "pydefect, finite-size charge corrections, 19 runs: 2 to 3 s each on 4 vCPUs (AMD EPYC), summing to 43 s.", "Its runs, timed or not, include those on the perfect crystal, and the semilocal search for the defect's structures."]}}